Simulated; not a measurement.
{"formula": "Bi2ZrO5", "space_group": "Pnma", "property": "shifts of the vibrations at Γ with pressure", "method": {"name": "harmonic modes at Γ, from force constants by perturbation theory in r²SCAN, in cells with 2% less and more volume, with the shape and atoms relaxed", "program": "The DFT code, with our own scripts for the modes and their slopes", "known_error": "In our tests on 14 insulators without moments, half of 62 measured slopes, all under 10 cm⁻¹ per GPa, were met within 0.4, and nine in ten within 1.1."}, "notes": ["A Grüneisen parameter is −d ln ν/d ln V, and a slope is that times the frequency over the bulk modulus, both at zero pressure and 0 K.", "A line whose frequency is imaginary or zero is given no shift.", "Under 50 cm⁻¹ neither a Grüneisen parameter nor a slope counts as a value, since a small error in the forces can change them much.", "In our tests, two codes' Grüneisen parameters differed by up to 0.15 for lines above 170 cm⁻¹, and mostly by up to 0.4 for those from 90 to 150, and none under 90 was compared. For a line near 90 cm⁻¹ that pressure softens fast, they were −5.9 and −4.4.", "Polar modes are taken at their transverse frequencies.", "A negative frequency is an imaginary one.", "Wavevectors q are in the reciprocal axes of the conventional cell.", "The vibrations are calculated without spin–orbit coupling, which can shift them with such heavy atoms.", "The remaining notes are on the crystal's structure and ground state.", "The gap in r²SCAN is typically 20 to 30% too narrow, by our tests.", "With spin–orbit coupling a gap in r²SCAN is usually too narrow, so it needn't be nearer the real one than the gap without."], "caution": "Some of these results are doubtful; see the notes after them.", "values": {"highest_mode_slope_cm-1_per_GPa": 2.3, "highest_mode_gruneisen_parameter": 0.38, "least_gruneisen_parameter_of_modes_from_50_cm-1": null, "modes": [{"frequency_cm-1": -8, "symmetry": "B1g", "allowed_in": "Raman", "gruneisen_parameter": null, "slope_cm-1_per_GPa": null, "kinetic_energy_and_motion": "Bi 99%"}, {"frequency_cm-1": -8, "symmetry": "Au", "allowed_in": "neither Raman nor infrared", "gruneisen_parameter": null, "slope_cm-1_per_GPa": null, "kinetic_energy_and_motion": "Bi 99%"}, {"frequency_cm-1": 23, "symmetry": "B2u", "allowed_in": "infrared", "gruneisen_parameter": null, "slope_cm-1_per_GPa": null, "kinetic_energy_and_motion": "Bi 47%, O 33%, Zr 20%; stretches Bi–O"}, {"frequency_cm-1": 26, "symmetry": "B3g", "allowed_in": "Raman", "gruneisen_parameter": null, "slope_cm-1_per_GPa": null, "kinetic_energy_and_motion": "Bi 97%"}, {"frequency_cm-1": 53, "symmetry": "Au", "allowed_in": "neither Raman nor infrared", "gruneisen_parameter": 2.0, "slope_cm-1_per_GPa": 1.0, "kinetic_energy_and_motion": "Bi 99%"}, {"frequency_cm-1": 55, "symmetry": "B1g", "allowed_in": "Raman", "gruneisen_parameter": 1.7, "slope_cm-1_per_GPa": 0.9, "kinetic_energy_and_motion": "Bi 95%"}, {"frequency_cm-1": 64, "symmetry": "Ag", "allowed_in": "Raman", "gruneisen_parameter": 2.0, "slope_cm-1_per_GPa": 1.3, "kinetic_energy_and_motion": "Bi 89%"}, {"frequency_cm-1": 64, "symmetry": "B3g", "allowed_in": "Raman", "gruneisen_parameter": 9.3, "slope_cm-1_per_GPa": 5.9, "kinetic_energy_and_motion": "Bi 72%, O 28%; stretches Bi–O"}, {"frequency_cm-1": 69, "symmetry": "Au", "allowed_in": "neither Raman nor infrared", "gruneisen_parameter": 1.8, "slope_cm-1_per_GPa": 1.2, "kinetic_energy_and_motion": "Bi 94%"}, {"frequency_cm-1": 70, "symmetry": "B1u", "allowed_in": "infrared", "gruneisen_parameter": 2.5, "slope_cm-1_per_GPa": 1.7, "kinetic_energy_and_motion": "Bi 91%"}, {"frequency_cm-1": 70, "symmetry": "B2u", "allowed_in": "infrared", "gruneisen_parameter": null, "slope_cm-1_per_GPa": null, "kinetic_energy_and_motion": "Bi 80%"}, {"frequency_cm-1": 84, "symmetry": "B1g", "allowed_in": "Raman", "gruneisen_parameter": 2.7, "slope_cm-1_per_GPa": 2.3, "kinetic_energy_and_motion": "Bi 95%"}, {"frequency_cm-1": 89, "symmetry": "B3u", "allowed_in": "infrared", "gruneisen_parameter": 1.4, "slope_cm-1_per_GPa": 1.3, "kinetic_energy_and_motion": "Bi 51%, Zr 25%, O 23%"}, {"frequency_cm-1": 104, "symmetry": "Ag", "allowed_in": "Raman", "gruneisen_parameter": 1.8, "slope_cm-1_per_GPa": 1.9, "kinetic_energy_and_motion": "Bi 81%"}, {"frequency_cm-1": 105, "symmetry": "B3g", "allowed_in": "Raman", "gruneisen_parameter": 1.6, "slope_cm-1_per_GPa": 1.6, "kinetic_energy_and_motion": "Bi 67%, O 17%, Zr 16%"}, {"frequency_cm-1": 110, "symmetry": "Ag", "allowed_in": "Raman", "gruneisen_parameter": 2.1, "slope_cm-1_per_GPa": 2.3, "kinetic_energy_and_motion": "Bi 78%, Zr 16%"}, {"frequency_cm-1": 112, "symmetry": "B2g", "allowed_in": "Raman", "gruneisen_parameter": 1.1, "slope_cm-1_per_GPa": 1.2, "kinetic_energy_and_motion": "Bi 71%, Zr 26%"}, {"frequency_cm-1": 124, "symmetry": "B2g", "allowed_in": "Raman", "gruneisen_parameter": 2.1, "slope_cm-1_per_GPa": 2.6, "kinetic_energy_and_motion": "Bi 91%"}, {"frequency_cm-1": 128, "symmetry": "B2u", "allowed_in": "infrared", "gruneisen_parameter": 1.1, "slope_cm-1_per_GPa": 1.4, "kinetic_energy_and_motion": "Bi 89%"}, {"frequency_cm-1": 128, "symmetry": "B1u", "allowed_in": "infrared", "gruneisen_parameter": 1.0, "slope_cm-1_per_GPa": 1.2, "kinetic_energy_and_motion": "Zr 37%, O 36%, Bi 27%"}, {"frequency_cm-1": 128, "symmetry": "B3g", "allowed_in": "Raman", "gruneisen_parameter": 0.4, "slope_cm-1_per_GPa": 0.5, "kinetic_energy_and_motion": "Bi 52%, O 43%"}, {"frequency_cm-1": 129, "symmetry": "Au", "allowed_in": "neither Raman nor infrared", "gruneisen_parameter": 0.7, "slope_cm-1_per_GPa": 0.9, "kinetic_energy_and_motion": "Zr 83%"}, {"frequency_cm-1": 131, "symmetry": "B3u", "allowed_in": "infrared", "gruneisen_parameter": 0.7, "slope_cm-1_per_GPa": 0.9, "kinetic_energy_and_motion": "O 48%, Bi 48%"}, {"frequency_cm-1": 142, "symmetry": "B2g", "allowed_in": "Raman", "gruneisen_parameter": 1.1, "slope_cm-1_per_GPa": 1.6, "kinetic_energy_and_motion": "Bi 94%"}, {"frequency_cm-1": 147, "symmetry": "B1u", "allowed_in": "infrared", "gruneisen_parameter": 0.8, "slope_cm-1_per_GPa": 1.2, "kinetic_energy_and_motion": "Bi 75%"}, {"frequency_cm-1": 159, "symmetry": "B3u", "allowed_in": "infrared", "gruneisen_parameter": 1.4, "slope_cm-1_per_GPa": 2.1, "kinetic_energy_and_motion": "Bi 78%"}, {"frequency_cm-1": 159, "symmetry": "B1g", "allowed_in": "Raman", "gruneisen_parameter": null, "slope_cm-1_per_GPa": null, "kinetic_energy_and_motion": "O 95%; stretches Bi–O"}, {"frequency_cm-1": 168, "symmetry": "B2g", "allowed_in": "Raman", "gruneisen_parameter": 1.2, "slope_cm-1_per_GPa": 2.0, "kinetic_energy_and_motion": "Zr 84%"}, {"frequency_cm-1": 176, "symmetry": "Ag", "allowed_in": "Raman", "gruneisen_parameter": 0.71, "slope_cm-1_per_GPa": 1.2, "kinetic_energy_and_motion": "Zr 71%, O 17%"}, {"frequency_cm-1": 189, "symmetry": "B3u", "allowed_in": "infrared", "gruneisen_parameter": 0.49, "slope_cm-1_per_GPa": 0.9, "kinetic_energy_and_motion": "O 44%, Zr 33%, Bi 23%"}, {"frequency_cm-1": 189, "symmetry": "Ag", "allowed_in": "Raman", "gruneisen_parameter": 0.67, "slope_cm-1_per_GPa": 1.3, "kinetic_energy_and_motion": "Zr 73%, Bi 16%"}, {"frequency_cm-1": 194, "symmetry": "Au", "allowed_in": "neither Raman nor infrared", "gruneisen_parameter": 2.23, "slope_cm-1_per_GPa": 4.3, "kinetic_energy_and_motion": "O 97%; stretches Bi–O"}, {"frequency_cm-1": 201, "symmetry": "B1u", "allowed_in": "infrared", "gruneisen_parameter": 0.78, "slope_cm-1_per_GPa": 1.5, "kinetic_energy_and_motion": "O 50%, Zr 29%, Bi 20%"}, {"frequency_cm-1": 202, "symmetry": "B2u", "allowed_in": "infrared", "gruneisen_parameter": -0.51, "slope_cm-1_per_GPa": -1.0, "kinetic_energy_and_motion": "O 66%, Zr 26%; stretches Bi–O"}, {"frequency_cm-1": 213, "symmetry": "B2g", "allowed_in": "Raman", "gruneisen_parameter": 1.18, "slope_cm-1_per_GPa": 2.5, "kinetic_energy_and_motion": "Zr 54%, O 28%, Bi 18%"}, {"frequency_cm-1": 229, "symmetry": "B2u", "allowed_in": "infrared", "gruneisen_parameter": 0.69, "slope_cm-1_per_GPa": 1.6, "kinetic_energy_and_motion": "O 79%, Zr 18%; stretches Bi–O"}, {"frequency_cm-1": 230, "symmetry": "B1u", "allowed_in": "infrared", "gruneisen_parameter": 1.02, "slope_cm-1_per_GPa": 2.3, "kinetic_energy_and_motion": "O 51%, Zr 41%"}, {"frequency_cm-1": 236, "symmetry": "B3u", "allowed_in": "infrared", "gruneisen_parameter": 0.9, "slope_cm-1_per_GPa": 2.1, "kinetic_energy_and_motion": "Zr 64%, O 28%"}, {"frequency_cm-1": 239, "symmetry": "Ag", "allowed_in": "Raman", "gruneisen_parameter": 0.48, "slope_cm-1_per_GPa": 1.1, "kinetic_energy_and_motion": "O 69%, Bi 21%"}, {"frequency_cm-1": 241, "symmetry": "B3g", "allowed_in": "Raman", "gruneisen_parameter": -0.11, "slope_cm-1_per_GPa": -0.3, "kinetic_energy_and_motion": "O 84%; stretches Bi–O"}, {"frequency_cm-1": 242, "symmetry": "B1g", "allowed_in": "Raman", "gruneisen_parameter": 0.87, "slope_cm-1_per_GPa": 2.1, "kinetic_energy_and_motion": "O 50%, Zr 45%"}, {"frequency_cm-1": 248, "symmetry": "B2g", "allowed_in": "Raman", "gruneisen_parameter": 1.53, "slope_cm-1_per_GPa": 3.8, "kinetic_energy_and_motion": "O 81%; stretches Bi–O"}, {"frequency_cm-1": 259, "symmetry": "B2g", "allowed_in": "Raman", "gruneisen_parameter": 1.4, "slope_cm-1_per_GPa": 3.6, "kinetic_energy_and_motion": "O 88%; stretches Bi–O"}, {"frequency_cm-1": 268, "symmetry": "Ag", "allowed_in": "Raman", "gruneisen_parameter": 1.09, "slope_cm-1_per_GPa": 2.9, "kinetic_energy_and_motion": "O 92%"}, {"frequency_cm-1": 272, "symmetry": "B1g", "allowed_in": "Raman", "gruneisen_parameter": 0.51, "slope_cm-1_per_GPa": 1.4, "kinetic_energy_and_motion": "O 59%, Zr 38%"}, {"frequency_cm-1": 281, "symmetry": "B1u", "allowed_in": "infrared", "gruneisen_parameter": 1.18, "slope_cm-1_per_GPa": 3.3, "kinetic_energy_and_motion": "O 93%"}, {"frequency_cm-1": 285, "symmetry": "B3u", "allowed_in": "infrared", "gruneisen_parameter": 1.13, "slope_cm-1_per_GPa": 3.2, "kinetic_energy_and_motion": "O 74%, Zr 20%; stretches Bi–O"}, {"frequency_cm-1": 287, "symmetry": "Au", "allowed_in": "neither Raman nor infrared", "gruneisen_parameter": null, "slope_cm-1_per_GPa": null, "kinetic_energy_and_motion": "O 96%; stretches Bi–O"}, {"frequency_cm-1": 292, "symmetry": "B1u", "allowed_in": "infrared", "gruneisen_parameter": 0.16, "slope_cm-1_per_GPa": 0.5, "kinetic_energy_and_motion": "O 69%, Zr 29%; stretches Zr–O"}, {"frequency_cm-1": 297, "symmetry": "B3g", "allowed_in": "Raman", "gruneisen_parameter": -0.77, "slope_cm-1_per_GPa": -2.3, "kinetic_energy_and_motion": "O 98%; stretches Bi–O"}, {"frequency_cm-1": 309, "symmetry": "Ag", "allowed_in": "Raman", "gruneisen_parameter": 1.17, "slope_cm-1_per_GPa": 3.6, "kinetic_energy_and_motion": "O 96%; stretches Bi–O"}, {"frequency_cm-1": 314, "symmetry": "B3g", "allowed_in": "Raman", "gruneisen_parameter": 0.44, "slope_cm-1_per_GPa": 1.4, "kinetic_energy_and_motion": "Zr 62%, O 33%"}, {"frequency_cm-1": 315, "symmetry": "Ag", "allowed_in": "Raman", "gruneisen_parameter": 0.27, "slope_cm-1_per_GPa": 0.8, "kinetic_energy_and_motion": "O 95%"}, {"frequency_cm-1": 315, "symmetry": "B3u", "allowed_in": "infrared", "gruneisen_parameter": 1.1, "slope_cm-1_per_GPa": 3.4, "kinetic_energy_and_motion": "O 86%; stretches Zr–O"}, {"frequency_cm-1": 320, "symmetry": "B2g", "allowed_in": "Raman", "gruneisen_parameter": 1.18, "slope_cm-1_per_GPa": 3.7, "kinetic_energy_and_motion": "O 89%; stretches Zr–O"}, {"frequency_cm-1": 322, "symmetry": "B2u", "allowed_in": "infrared", "gruneisen_parameter": 0.69, "slope_cm-1_per_GPa": 2.2, "kinetic_energy_and_motion": "O 99%; stretches Bi–O"}, {"frequency_cm-1": 329, "symmetry": "B3u", "allowed_in": "infrared", "gruneisen_parameter": 1.18, "slope_cm-1_per_GPa": 3.9, "kinetic_energy_and_motion": "O 93%"}, {"frequency_cm-1": 338, "symmetry": "B2g", "allowed_in": "Raman", "gruneisen_parameter": 0.14, "slope_cm-1_per_GPa": 0.5, "kinetic_energy_and_motion": "O 95%; stretches Zr–O"}, {"frequency_cm-1": 340, "symmetry": "B1u", "allowed_in": "infrared", "gruneisen_parameter": 1.19, "slope_cm-1_per_GPa": 4.0, "kinetic_energy_and_motion": "O 94%; stretches Zr–O and Bi–O"}, {"frequency_cm-1": 342, "symmetry": "Ag", "allowed_in": "Raman", "gruneisen_parameter": 1.5, "slope_cm-1_per_GPa": 5.1, "kinetic_energy_and_motion": "O 99%; stretches Bi–O and Zr–O"}, {"frequency_cm-1": 343, "symmetry": "B1g", "allowed_in": "Raman", "gruneisen_parameter": 0.91, "slope_cm-1_per_GPa": 3.1, "kinetic_energy_and_motion": "O 98%; stretches Bi–O"}, {"frequency_cm-1": 344, "symmetry": "Au", "allowed_in": "neither Raman nor infrared", "gruneisen_parameter": 0.97, "slope_cm-1_per_GPa": 3.3, "kinetic_energy_and_motion": "O 94%; stretches Bi–O and Zr–O"}, {"frequency_cm-1": 358, "symmetry": "Ag", "allowed_in": "Raman", "gruneisen_parameter": 0.65, "slope_cm-1_per_GPa": 2.3, "kinetic_energy_and_motion": "O 98%"}, {"frequency_cm-1": 360, "symmetry": "B1u", "allowed_in": "infrared", "gruneisen_parameter": 0.39, "slope_cm-1_per_GPa": 1.4, "kinetic_energy_and_motion": "O 93%; stretches Bi–O"}, {"frequency_cm-1": 378, "symmetry": "B3u", "allowed_in": "infrared", "gruneisen_parameter": 1.15, "slope_cm-1_per_GPa": 4.3, "kinetic_energy_and_motion": "O 82%, Zr 16%; stretches Zr–O"}, {"frequency_cm-1": 379, "symmetry": "B2u", "allowed_in": "infrared", "gruneisen_parameter": 0.42, "slope_cm-1_per_GPa": 1.6, "kinetic_energy_and_motion": "O 100%; stretches Bi–O"}, {"frequency_cm-1": 394, "symmetry": "B2u", "allowed_in": "infrared", "gruneisen_parameter": 0.63, "slope_cm-1_per_GPa": 2.5, "kinetic_energy_and_motion": "O 96%; stretches Zr–O"}, {"frequency_cm-1": 395, "symmetry": "B3g", "allowed_in": "Raman", "gruneisen_parameter": 0.69, "slope_cm-1_per_GPa": 2.7, "kinetic_energy_and_motion": "O 96%; stretches Bi–O"}, {"frequency_cm-1": 396, "symmetry": "Au", "allowed_in": "neither Raman nor infrared", "gruneisen_parameter": 0.57, "slope_cm-1_per_GPa": 2.2, "kinetic_energy_and_motion": "O 98%; stretches Bi–O and Zr–O"}, {"frequency_cm-1": 400, "symmetry": "B3u", "allowed_in": "infrared", "gruneisen_parameter": 0.64, "slope_cm-1_per_GPa": 2.5, "kinetic_energy_and_motion": "O 98%; stretches Zr–O and Bi–O"}, {"frequency_cm-1": 407, "symmetry": "B2g", "allowed_in": "Raman", "gruneisen_parameter": 0.99, "slope_cm-1_per_GPa": 4.0, "kinetic_energy_and_motion": "O 98%; stretches Bi–O"}, {"frequency_cm-1": 415, "symmetry": "B1u", "allowed_in": "infrared", "gruneisen_parameter": 0.89, "slope_cm-1_per_GPa": 3.6, "kinetic_energy_and_motion": "O 98%; stretches Bi–O and Zr–O"}, {"frequency_cm-1": 426, "symmetry": "B3u", "allowed_in": "infrared", "gruneisen_parameter": 0.62, "slope_cm-1_per_GPa": 2.6, "kinetic_energy_and_motion": "O 99%"}, {"frequency_cm-1": 428, "symmetry": "B2g", "allowed_in": "Raman", "gruneisen_parameter": 0.77, "slope_cm-1_per_GPa": 3.3, "kinetic_energy_and_motion": "O 97%"}, {"frequency_cm-1": 431, "symmetry": "B1u", "allowed_in": "infrared", "gruneisen_parameter": 0.32, "slope_cm-1_per_GPa": 1.4, "kinetic_energy_and_motion": "O 99%"}, {"frequency_cm-1": 435, "symmetry": "B1g", "allowed_in": "Raman", "gruneisen_parameter": 0.74, "slope_cm-1_per_GPa": 3.2, "kinetic_energy_and_motion": "O 97%; stretches Zr–O"}, {"frequency_cm-1": 438, "symmetry": "B3g", "allowed_in": "Raman", "gruneisen_parameter": 0.86, "slope_cm-1_per_GPa": 3.7, "kinetic_energy_and_motion": "O 100%; stretches Bi–O and Zr–O"}, {"frequency_cm-1": 451, "symmetry": "Au", "allowed_in": "neither Raman nor infrared", "gruneisen_parameter": 0.57, "slope_cm-1_per_GPa": 2.5, "kinetic_energy_and_motion": "O 99%; stretches Bi–O"}, {"frequency_cm-1": 462, "symmetry": "Ag", "allowed_in": "Raman", "gruneisen_parameter": 0.07, "slope_cm-1_per_GPa": 0.3, "kinetic_energy_and_motion": "O 99%; stretches Bi–O and Zr–O"}, {"frequency_cm-1": 468, "symmetry": "B2u", "allowed_in": "infrared", "gruneisen_parameter": 0.05, "slope_cm-1_per_GPa": 0.2, "kinetic_energy_and_motion": "O 99%; stretches Bi–O"}, {"frequency_cm-1": 469, "symmetry": "B2g", "allowed_in": "Raman", "gruneisen_parameter": 0.61, "slope_cm-1_per_GPa": 2.8, "kinetic_energy_and_motion": "O 99%; stretches Zr–O"}, {"frequency_cm-1": 471, "symmetry": "Au", "allowed_in": "neither Raman nor infrared", "gruneisen_parameter": 0.37, "slope_cm-1_per_GPa": 1.7, "kinetic_energy_and_motion": "O 100%; stretches Bi–O and Zr–O"}, {"frequency_cm-1": 487, "symmetry": "B1g", "allowed_in": "Raman", "gruneisen_parameter": 0.39, "slope_cm-1_per_GPa": 1.9, "kinetic_energy_and_motion": "O 92%; stretches Bi–O"}, {"frequency_cm-1": 494, "symmetry": "Ag", "allowed_in": "Raman", "gruneisen_parameter": 0.61, "slope_cm-1_per_GPa": 3.0, "kinetic_energy_and_motion": "O 100%; stretches Zr–O"}, {"frequency_cm-1": 532, "symmetry": "B2g", "allowed_in": "Raman", "gruneisen_parameter": 0.47, "slope_cm-1_per_GPa": 2.4, "kinetic_energy_and_motion": "O 97%; stretches Bi–O"}, {"frequency_cm-1": 532, "symmetry": "B3u", "allowed_in": "infrared", "gruneisen_parameter": 0.64, "slope_cm-1_per_GPa": 3.4, "kinetic_energy_and_motion": "O 99%; stretches Bi–O"}, {"frequency_cm-1": 549, "symmetry": "B3g", "allowed_in": "Raman", "gruneisen_parameter": 0.3, "slope_cm-1_per_GPa": 1.6, "kinetic_energy_and_motion": "O 99%; stretches Bi–O"}, {"frequency_cm-1": 552, "symmetry": "B1u", "allowed_in": "infrared", "gruneisen_parameter": 0.69, "slope_cm-1_per_GPa": 3.8, "kinetic_energy_and_motion": "O 88%; stretches Bi–O and Zr–O"}, {"frequency_cm-1": 561, "symmetry": "B1g", "allowed_in": "Raman", "gruneisen_parameter": 0.56, "slope_cm-1_per_GPa": 3.1, "kinetic_energy_and_motion": "O 99%; stretches Bi–O"}, {"frequency_cm-1": 597, "symmetry": "B3u", "allowed_in": "infrared", "gruneisen_parameter": 0.47, "slope_cm-1_per_GPa": 2.8, "kinetic_energy_and_motion": "O 99%; stretches Zr–O"}, {"frequency_cm-1": 605, "symmetry": "Ag", "allowed_in": "Raman", "gruneisen_parameter": 0.47, "slope_cm-1_per_GPa": 2.8, "kinetic_energy_and_motion": "O 100%; stretches Bi–O and Zr–O"}, {"frequency_cm-1": 610, "symmetry": "B1u", "allowed_in": "infrared", "gruneisen_parameter": 0.53, "slope_cm-1_per_GPa": 3.2, "kinetic_energy_and_motion": "O 99%; stretches Zr–O"}, {"frequency_cm-1": 612, "symmetry": "B2g", "allowed_in": "Raman", "gruneisen_parameter": 0.38, "slope_cm-1_per_GPa": 2.3, "kinetic_energy_and_motion": "O 98%; stretches Bi–O and Zr–O"}], "bulk_modulus_GPa": 101, "percent_change_of_axes_for_1_percent_of_volume": {"a": 0.25, "b": 0.21, "c": 0.54}}, "structure": {"cell": {"a": 9.943, "b": 6.845, "c": 6.28}, "sites": [["Bi", "8d", 0.1731, 0.0003, 0.0208], ["Zr", "4c", 0.4978, 0.25, 0.9387], ["O", "4c", 0.2069, 0.25, 0.6632], ["O", "4c", 0.314, 0.25, 0.1345], ["O", "4c", 0.4917, 0.25, 0.587], ["O", "8d", 0.0843, 0.0308, 0.3464]], "relaxed_in": "r²SCAN", "starting_structure": "a calculated one from the Alexandria database"}, "ground_state": {"method": "r²SCAN", "program": "dft", "energy_above_hull_meV_per_atom": 53, "magnetic_order": "none"}, "notes_on_the_results": {"notes": ["The lines at 23, 26, 70, 159 and 287 cm⁻¹ move too unevenly on the two sides to have a single slope. Squeezing and stretching give Grüneisen parameters of 9.54 and −8.55 at 23 cm⁻¹; 1.44 and −5.26 at 26 cm⁻¹; −1.33 and −3.62 at 70 cm⁻¹; 2.90 and 1.60 at 159 cm⁻¹; 0.99 and 0.32 at 287 cm⁻¹. Any other figure for such a line is the mean of the two sides', and counts as no value.", "The lowest frequency is too near zero to tell whether the crystal would distort, since for such a vibration a real one under 20 cm⁻¹ can't be told from an imaginary one.", "Its harmonic spectrum, by frozen waves, has a mode of 19i cm⁻¹ at q = (0, 0, 1/2), so the crystal may distort at 0 K, and all of this is for the undistorted structure.", "The remaining notes are on the crystal's structure and ground state.", "The ground state's band edges weren't searched for again with spin–orbit coupling, so its gap with that may be too wide."]}, "run_times": {"this_property": ["r²SCAN relaxation in a fixed cell, 6 runs (32 atoms, 90 k-points): from 34 s (4 steps) to 59 s (7 steps) on 16 vCPUs (AMD EPYC), summing to 4.3 min.", "r²SCAN DFPT Γ-point phonons with their ground state, 3 runs (32 atoms, 36 k-points): 62 s to 3.5 min each on 16 vCPUs, summing to 5.8 min.", "Together these used 2.7 vCPU-hours."]}}